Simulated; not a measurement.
{"formula": "SrCa5", "space_group": "Amm2", "property": "Bader charges", "method": {"name": "r²SCAN, with Bader's analysis of the density", "program": "our DFT code", "known_error": "In our tests on over 100 crystals, our DFT code's and VASP's mean charges of an element differed by 0.01 e in the median, and by about 0.3 e at most, in perchlorates, where our DFT code's match a calculation with all the electrons."}, "notes": ["A Bader charge is not an oxidation state: in a salt it's usually smaller, and in an alloy it also counts how the atoms share the space.", "Our own script averages the atoms' charges, and gives any maximum of the density on a bond between two like atoms of a non-metal or metalloid to those atoms."], "caution": "Some of these results are doubtful; see the notes after them.", "values": {"mean_charges_e": null}, "structure": {"cell": {"a": 6.511, "b": 4.003, "c": 20.836}, "sites": [["Sr", "2a", 0, 0, 0], ["Ca", "2a", 0, 0, 0.3308], ["Ca", "2a", 0, 0, 0.6694], ["Ca", "2b", 0.5, 0, 0.1125], ["Ca", "2b", 0.5, 0, 0.4419], ["Ca", "2b", 0.5, 0, 0.778]], "relaxed_in": "r²SCAN", "starting_structure": "a calculated one from the Alexandria database"}, "ground_state": {"method": "r²SCAN", "program": "our DFT code", "energy_above_hull_meV_per_atom": 0, "magnetic_order": "ferromagnetic", "kind_of_order_is_decided_in_this_method": false}, "notes_on_the_results": {"notes": ["A run for this analysis departs from the ground state's: the energy differs by over 25 meV per atom. So one of the two isn't converged, or they are in different states. For that reason its figures, which follow, don't count as the crystal's values.", "Bader charges, in e, as each element's mean: Sr +0.73.", "The density has maxima away from the nuclei, whose 0.84 electrons per formula unit belong to no atom.", "Some are so faint that a small change of the density could remove them. Ca has +0.02 e with them and about −0.15 without, so its charge is not settled.", "The atoms' regions have mean volumes, in Å³, of: Sr 34.7 and Ca 44.1. They leave out 6% of the cell, where the density is under 0.001 electrons per bohr³ or belongs to no atom.", "The remaining notes are on the crystal's structure and ground state.", "The magnetic order is undecided, since a rougher run with opposed spins, which are slight within the atomic spheres, ended near or below parallel spins and wasn't followed up. DFT often gives a metal weak moments that the real one lacks, so this one's may not be real."]}, "run_times": {"this_property": ["Our DFT code, r²SCAN single point with Bader charges, 2 runs (6 atoms, 336 k-points, spin-polarised): 92 s to 2.1 min each on 16 vCPUs (AMD EPYC)."]}}